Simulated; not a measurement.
{"formula": "Y4Ti3GeO14", "space_group": "R-3m", "property": "lattice thermal conductivity", "of": {"temperature_K": 600}, "method": {"name": "the phonons' Boltzmann equation with three-phonon, four-phonon and isotope scattering, and wave-like tunnelling between branches, on forces from r²SCAN", "program": "The DFT code, phono3py 4.13 and FourPhonon 1.3, with our own scripts for the force constants", "known_error": "In our tests near 300 K, some in PBEsol, crystals that were too anharmonic for this method or had imaginary modes came out at 0.3 to 4 times the measured value."}, "notes": ["The crystal is taken as perfectly ordered, and any mixing of its elements on one kind of site, as in a solid solution, would usually lower the conductivity, and greatly if their masses differ widely.", "An element's sites are numbered in the order in which the structure lists them.", "Wavevectors q are in the reciprocal axes of the conventional cell.", "The remaining notes are on the crystal's structure and ground state.", "In a wide-gap oxide of Ti, V, Nb, Ta, Mo or W, the gap in r²SCAN is typically 0 to 15% below the measured edge of absorption, by our tests."], "caution": "Some of these results are doubtful; see the notes after them.", "values": {"conductivity_W_per_m_K": null}, "structure": {"cell": {"a": 7.116, "c": 17.373}, "sites": [["Y", "3a", 0, 0, 0], ["Y", "9d", 0.5, 0, 0.5], ["Ti", "9e", 0.5, 0, 0], ["Ge", "3b", 0, 0, 0.5], ["O", "6c", 0, 0, 0.1255], ["O", "18h", 0.132, 0.868, 0.4435], ["O", "18h", 0.1362, 0.8638, 0.6949]], "relaxed_in": "r²SCAN", "starting_structure": "a guess, made by putting other elements into another crystal's structure, and relaxing or resizing it with learned potentials"}, "ground_state": {"method": "r²SCAN", "program": "dft", "energy_above_hull_meV_per_atom": 6, "magnetic_order": "none"}, "notes_on_the_results": {"notes": ["The conductivity isn't settled, since at 600 K the calculated widths of its phonons are on average 23.1% of their frequencies, counting none as over 100%, and we trust this perturbation theory only up to 8%. The fitted force constants give no imaginary phonon.", "The solution itself came to 1.55 W/(m K), as a mean over directions. That and the figures below may be far off, and count as no values. In our tests, crystals that were too anharmonic mostly came out at 0.4 to 0.9 times their measured conductivities, but CuI at 4 times. The force constants were fitted to the forces in 64 randomly displaced supercells, with Born charges found by perturbation theory with r²SCAN.", "By direction, the solution came to 1.62 W/(m K) in the plane of a and b, and 1.41 along c.", "The heat capacity is 3.33 MJ/(m³ K). In displacements as large as classical thermal motion's, the cubic forces are 19% of the harmonic ones. The strongest bonds set that figure, which says little of a loosely held atom. Over all the modes, most of which carry little heat, the phonons' widths are on average 23.1% of their frequencies. Four-phonon collisions make 31% of the scattering of those that carry the heat.", "Half of the heat is carried by phonons below 164 cm⁻¹, and nine tenths below 460, in a spectrum that reaches 805. Half is carried by free paths of over 0.30 nm, in modes that hold 5.8% of the heat capacity. Half is carried by phonons that are faster than 2.4 km/s, and half by those that live longer than 0.12 ps. These medians follow whichever modes still carry the heat, so more scattering can raise them.", "By frequency, in steps of 100 cm⁻¹ from zero, the shares of the heat are 32, 24, 13, 12, 11 and 4%, with 4% above 600. By branch, counted from the lowest at each wavevector, the first 6 carry 4, 12, 4, 4, 2 and 8%, and the other 60 together 68%.", "These are the 8 modes with the largest shares of the heat on this mesh of 225 wavevectors, each with its number of equivalent wavevectors, its frequency, speed and lifetime, and their joint share: branch 2 at q = (1/5, 0, 0), ×6, 49 cm⁻¹, 4.1 km/s, 0.86 ps, 4.2%; branch 6 at q = (1/5, 0, 0), ×6, 82 cm⁻¹, 6.0 km/s, 0.28 ps, 3.1%; branch 6 at q = (1/5, 0, 1/3), ×6, 93 cm⁻¹, 5.5 km/s, 0.32 ps, 2.4%; branch 2 at q = (1/5, 0, 1/3), ×6, 54 cm⁻¹, 3.2 km/s, 0.96 ps, 2.3%; branch 6 at q = (0, 1/5, 1/3), ×6, 94 cm⁻¹, 4.9 km/s, 0.31 ps, 1.8%; branch 1 at q = (0, 0, 1/3), ×2, 29 cm⁻¹, 4.2 km/s, 1.6 ps, 1.6%; branch 2 at q = (0, 0, 1/3), ×2, 29 cm⁻¹, 4.2 km/s, 1.6 ps, 1.6%; branch 4 at q = (0, 0, 1/3), ×2, 54 cm⁻¹, 8.2 km/s, 0.35 ps, 1.3%. The modes nearest Γ also stand for the longer waves that the mesh misses, so their shares, and those of the lowest frequencies, depend on the mesh. The four-phonon rates are sampled at random, so the lifetime and share of a mode that is scattered mostly that way can be far off.", "It would be 16% higher without four-phonon scattering, the same with one isotope of each element, and the same by relaxation times. Tunnelling between modes gives 80% of it, or 1.2 W/(m K), which is left out of the shares of the heat above. In grains of 100 nm, whose walls scatter every phonon, it is 1.55 W/(m K), or 100% as much. That includes 1.2 W/(m K) of tunnelling, which was calculated again with the walls' scattering added to the modes' widths. Of the heat in those grains, tunnelling aside, half is carried below 165 cm⁻¹ and nine tenths below 462, and the lowest three branches carry 18%. With tunnelling, the conductivity within such a grain is 1.62 W/(m K) along a, 1.62 along b and 1.40 along c. Tunnelling isn't calculated again for the mean values without four-phonon scattering and with one isotope of each element, but is held at 1.2 W/(m K).", "By the fitted force constants, the lowest optical mode at Γ is 30 cm⁻¹, moving the atoms mostly perpendicular to c, with 96% of its kinetic energy on Y (96% on Y2); and the lowest mode of the waves that double the cell, at q = (0, 0, 3/2), is 29 cm⁻¹, moving the atoms mostly perpendicular to c, with 100% of its kinetic energy on Y (100% on Y2). Under 40 cm⁻¹ the fit can be off by tens of cm⁻¹, and can hide a weak instability. A mode can be low because its atoms are heavy, so these shares needn't show which atom is held most loosely.", "At 600 K its phonons are strongly damped. Heat then also shifts their frequencies, which is left out, and can change the value by a third or more.", "A separate calculation of its harmonic spectrum, by frozen waves, found no imaginary mode at its own wavevectors."]}, "run_times": {"this_property": ["Drawing of randomly displaced supercells: 2 s on 4 vCPUs (AMD EPYC).", "r²SCAN single point, 44 runs: from 6 s (88 atoms, 4 k-points) to 21 s (110 atoms, 6 k-points) on 16 vCPUs, summing to 9.8 min.", "r²SCAN single point, 24 runs: from 18 s to 24 s (both of those: 66 atoms, 4 k-points) on 4 vCPUs (AMD EPYC), summing to 8.4 min.", "r²SCAN DFPT permittivity and Born charges with their ground state (22 atoms, 50 k-points, further k-points of its own for the field's response): 19 s on 16 vCPUs (AMD EPYC).", "phono3py and FourPhonon, phonon Boltzmann transport with three-phonon scattering and randomly sampled four-phonon processes, after a fit of force constants to given forces (22 atoms, 225 three-phonon q-points): 3.6 min on 16 vCPUs (AMD EPYC).", "Together these used 4.2 vCPU-hours."]}}